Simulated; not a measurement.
{"material": "amorphous La₄₃Al₃₇Hf₂₀ oxide", "family": "amorphous high-κ oxides", "design": {"base": "La", "second": "Hf", "second_percent": 20, "third": "Al", "third_percent": 37, "fourth": null, "fourth_percent": 0, "nitrogen": 0}, "nominal_atomic_percent": {"Al": 14.23, "Hf": 7.69, "La": 16.54, "O": 61.54}, "method": "One cell of this glass, which learned potentials quenched from the melt and DFT then relaxed. One cell's values scatter about the glass's. Springs kept the hot anions from pairing. So fast a quench leaves more disorder than a real glass has, and the composition may really crystallise or unmix. VASP then calculated the cells in r²SCAN+rVV10 at one k-point, without spin. A cell counts as relaxed if no force is over 0.15 eV/Å. A learned potential proposes how the ions follow a strain or a field, and directions in which it slides are pinned. That can leave one cell's modulus a fifth too high. The moduli are Voigt's averages, an upper bound. Neighbours are counted within 1.32 times the cation's usual distance to its three nearest anions, and their means are over the cations. The mean bond length averages each kind of bond's median. The formation energy is from the elements' crystals and molecules, whose runs had their own cutoff and k-meshes, with no correction. The electrons' responses are plain r²SCAN's. The spectrum is of independent electrons on a finer mesh, with the empty bands raised by HSE06's shift. Tauc's line is fitted where α is 30,000 to 200,000 per cm, and no gap is given where it ends well below the cells' lowest transitions. The index is at 633 nm, from ε∞ in a finite field, with that spectrum's dispersion.", "check_against_measurements": {"summary": "Against measurements on dense films and bulk glasses of oxides and oxynitrides, this method's mean error, and its root-mean-square error in a change, were: density 1% low and 5% (45 cases); Young's modulus 18% low and 21% (29 cases); index 1% high and 3% (34 cases); dielectric constant κ 3% low and 37% (76 cases); Tauc gap 13% low and 23% (31 cases, and 1 with no value). Over amorphous materials of all sorts, they were 1% high and 2% for 50 bond lengths, and 1% high and 13% for 53 coordination numbers. No formation energy or thermal conductivity was compared.", "properties": {"density": {"bar": "met", "least_change_taken_as_resolved": "12%"}, "Young's modulus": {"bar": "missed, with an error in a change of 21% (23% among films), against a bar of 11% and 64% for predicting no change", "least_change_taken_as_resolved": "26%"}, "refractive index": {"bar": "missed, with an error in a change of 4.1% among films, against a bar of 3.5% and 19% for predicting no change", "least_change_taken_as_resolved": "7%"}, "dielectric constant κ": {"bar": "missed, with an error in a change of 37% (45% among films), against a bar of 15% and 90% for predicting no change", "least_change_taken_as_resolved": "57%"}, "Tauc gap": {"bar": "missed, with an error in a change of 23%, against a bar of 9% and 39% for predicting no change", "least_change_taken_as_resolved": "26%"}, "mean bond length": {"bar": "missed, with an error in a change of 2.7% among films, against a bar of 2% and 22% for predicting no change", "least_change_taken_as_resolved": "4%"}, "mean coordination number": {"bar": "missed, with an error in a change of 13% (15% among films), against a bar of 10% and 69% for predicting no change", "least_change_taken_as_resolved": "17%"}}}, "known_limit": "In the comparison with measurements, five of nine films with much La or Zr had a calculated κ of 1.6 to 1.8 times the measured one, though two of LaLuO₃ had a third too little. So a rise in κ that comes from adding either may not be real.", "atoms_in_the_cell": {"Al": 14, "Hf": 7, "La": 16, "O": 59}, "density_g_per_cm3": 5.82, "youngs_modulus_gpa": 91.576, "mean_coordination": 5.676, "mean_bond_length_angstrom": 2.21, "formation_energy_ev_per_atom": -3.54, "static_dielectric_constant": 18.016, "refractive_index": 1.922, "tauc_gap_ev": 5.395, "bulk_modulus_gpa": 75.177, "shear_modulus_gpa": 35.304, "electronic_dielectric_constant": 3.603, "hse06_gap_between_levels_at_gamma_ev": 4.863, "failures": [], "structure_from_the_learned_potential": {"cubic_cell_side_angstrom": 11.118, "positions_angstrom": {"Al": [[6.216, 6.097, 6.837], [1.696, 6.907, 0.06], [0.295, 6.218, 2.716], [6.381, 1.603, 4.267], [7.245, 10.823, 6.449], [4.966, 6.194, 4.209], [2.651, 7.775, 3.026], [10.301, 2.623, 6.249], [6.053, 7.188, 1.573], [1.241, 8.981, 8.507], [1.151, 10.286, 3.506], [3.442, 1.143, 3.53], [7.677, 2.422, 7.477], [2.891, 0.381, 9.005]], "Hf": [[9.884, 10.542, 7.854], [0.408, 7.806, 5.902], [3.603, 1.662, 0.219], [1.509, 0.259, 6.267], [6.568, 0.509, 9.432], [9.175, 3.177, 10.736], [6.989, 2.637, 1.602]], "La": [[1.305, 3.605, 9.453], [8.598, 4.37, 4.095], [6.196, 4.461, 9.8], [7.402, 10.042, 1.584], [3.211, 6.44, 8.015], [11.069, 10.499, 0.259], [4.171, 2.658, 6.932], [3.668, 9.385, 0.344], [9.718, 5.448, 7.879], [1.624, 4.341, 5.337], [6.396, 8.25, 9.08], [0.336, 2.548, 2.253], [3.451, 4.466, 2.132], [4.421, 9.516, 5.902], [8.047, 8.111, 4.72], [9.058, 6.81, 0.795]], "O": [[4.725, 1.347, 4.69], [6.926, 0.899, 2.732], [9.697, 6.024, 2.955], [2.018, 9.271, 2.384], [1.179, 7.187, 3.958], [9.444, 9.081, 1.168], [3.083, 2.135, 9.202], [1.192, 4.757, 2.818], [11.058, 3.63, 7.451], [0.228, 0.255, 2.531], [10.631, 0.922, 6.599], [3.335, 0.156, 7.277], [6.841, 9.981, 10.513], [6.539, 9.914, 5.026], [2.218, 5.665, 10.082], [2.253, 0.104, 10.696], [2.233, 3.017, 0.599], [3.998, 7.718, 4.175], [2.231, 8.583, 7.074], [5.371, 8.795, 1.615], [1.916, 2.096, 6.046], [2.694, 4.253, 7.527], [3.864, 0.608, 1.886], [1.116, 10.772, 8.361], [10.812, 8.624, 7.726], [9.75, 6.89, 5.712], [7.609, 4.307, 0.456], [10.171, 4.859, 10.243], [3.814, 4.952, 4.61], [8.252, 3.494, 8.927], [7.515, 7.667, 2.495], [7.512, 1.592, 10.983], [7.137, 1.408, 5.854], [6.618, 3.256, 3.555], [10.62, 3.182, 4.608], [8.225, 0.783, 8.026], [5.27, 4.874, 7.608], [6.567, 6.12, 5.096], [10.761, 2.006, 10.926], [4.241, 8.033, 9.632], [6.095, 10.391, 7.75], [5.246, 7.569, 6.951], [5.126, 3.031, 0.629], [6.075, 2.29, 8.347], [2.523, 11.005, 4.438], [2.89, 6.968, 1.44], [1.007, 6.193, 6.85], [2.536, 2.599, 3.336], [0.442, 9.77, 5.075], [0.279, 6.802, 1.062], [9.034, 2.942, 1.923], [7.521, 6.3, 7.998], [5.359, 5.898, 2.513], [8.666, 3.442, 6.378], [9.616, 10.282, 9.715], [8.608, 9.688, 6.572], [4.598, 0.281, 9.958], [6.632, 6.773, 11.059], [1.447, 8.408, 10.158]]}}, "structure_relaxed_by_dft": {"cubic_cell_side_angstrom": 11.1, "positions_angstrom": {"Al": [[6.243, 6.073, 6.824], [1.723, 6.913, 0.049], [0.32, 6.224, 2.697], [6.375, 1.569, 4.269], [7.25, 10.846, 6.484], [4.969, 6.153, 4.228], [2.704, 7.78, 2.99], [10.256, 2.606, 6.229], [6.04, 7.168, 1.614], [1.239, 8.958, 8.47], [1.153, 10.24, 3.474], [3.436, 1.123, 3.52], [7.653, 2.439, 7.487], [2.846, 0.384, 8.979]], "Hf": [[9.866, 10.51, 7.859], [0.418, 7.792, 5.865], [3.586, 1.673, 0.189], [1.478, 0.252, 6.236], [6.546, 0.52, 9.435], [9.155, 3.178, 10.737], [6.965, 2.636, 1.601]], "La": [[1.289, 3.63, 9.44], [8.55, 4.382, 4.088], [6.186, 4.497, 9.791], [7.357, 10.005, 1.622], [3.228, 6.435, 7.969], [11.066, 10.454, 0.266], [4.166, 2.651, 6.924], [3.783, 9.385, 0.261], [9.734, 5.445, 7.851], [1.605, 4.321, 5.324], [6.456, 8.257, 9.021], [0.319, 2.548, 2.255], [3.446, 4.431, 2.156], [4.43, 9.546, 5.866], [7.99, 8.102, 4.773], [9.044, 6.782, 0.805]], "O": [[4.716, 1.295, 4.691], [6.972, 0.893, 2.744], [9.712, 5.971, 2.926], [2.047, 9.263, 2.337], [1.204, 7.201, 3.933], [9.404, 9.078, 1.174], [3.016, 2.132, 9.17], [1.205, 4.756, 2.823], [11.035, 3.604, 7.424], [0.24, 0.25, 2.51], [10.582, 0.903, 6.568], [3.3, 0.13, 7.26], [6.616, 9.966, 10.565], [6.564, 9.982, 5.02], [2.222, 5.684, 10.025], [2.25, 0.08, 10.677], [2.222, 3.026, 0.598], [4.01, 7.689, 4.192], [2.219, 8.574, 7.026], [5.299, 8.75, 1.737], [1.909, 2.083, 6.033], [2.698, 4.245, 7.517], [3.895, 0.642, 1.868], [1.073, 10.75, 8.339], [10.784, 8.585, 7.717], [9.736, 6.884, 5.672], [7.589, 4.32, 0.468], [10.15, 4.867, 10.223], [3.814, 4.916, 4.649], [8.238, 3.479, 8.927], [7.506, 7.63, 2.532], [7.511, 1.568, 10.982], [7.105, 1.447, 5.877], [6.567, 3.229, 3.545], [10.575, 3.17, 4.59], [8.196, 0.785, 8.008], [5.274, 4.876, 7.602], [6.582, 6.043, 5.086], [10.74, 2.004, 10.908], [4.313, 7.967, 9.561], [6.078, 10.39, 7.756], [5.32, 7.579, 6.881], [5.117, 3.04, 0.595], [6.051, 2.302, 8.374], [2.513, 10.963, 4.419], [2.921, 6.933, 1.418], [0.998, 6.172, 6.825], [2.522, 2.58, 3.352], [0.412, 9.747, 5.037], [0.3, 6.828, 1.047], [9.008, 2.958, 1.903], [7.544, 6.289, 7.986], [5.356, 5.855, 2.527], [8.639, 3.457, 6.38], [9.526, 10.262, 9.714], [8.554, 9.637, 6.632], [4.563, 0.327, 9.903], [6.649, 6.827, 11.065], [1.493, 8.407, 10.123]]}}, "run_times": ["melt and quench on the learned potential PET-MAD-S 1.6 (with VASP's single points, to correct its pressure), 6 runs (96 to 101 atoms): 3,624 to 7,517 s each on 4 vCPUs (Intel Xeon).", "r²SCAN+rVV10 relaxation in VASP, 6 runs (96 to 101 atoms): 331 to 1,285 s each on 16 vCPUs (AMD EPYC, Intel Xeon).", "r²SCAN response to a field in VASP, 4 runs (96 to 99 atoms): 1,170 to 3,258 s each on 16 vCPUs (AMD EPYC, Intel Xeon).", "r²SCAN+rVV10 force constants in VASP, 4 runs (96 to 99 atoms): 701 to 1,203 s each on 16 vCPUs (AMD EPYC, Intel Xeon).", "r²SCAN+rVV10 elastic constants in VASP, 6 runs (96 to 101 atoms): 1,411 to 3,773 s each on 16 vCPUs (AMD EPYC, Intel Xeon).", "HSE06 levels in VASP, 4 runs (96 to 99 atoms): 182 to 437 s each on 16 vCPUs (AMD EPYC, Intel Xeon).", "r²SCAN optical spectrum in VASP, 4 runs (96 to 99 atoms): 857 to 1,467 s each on 16 vCPUs (AMD EPYC, Intel Xeon)."]}